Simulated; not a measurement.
{"formula": "BaMnP2O7", "space_group": "P2_1/c", "property": "refractive index and optical absorption", "method": {"name": "r²SCAN+U by independent particles, moved to HSE06's gap, without excitons, local fields, phonons or spin–orbit coupling", "program": "dft", "known_error": "We have no test on magnets, and in our tests on 54 other crystals with direct gaps over 1.2 eV, it missed the refractive index measured below the gap by 3% on average."}, "notes": ["In a magnet one shift for all transitions is crude, and those within an ion's own shell, which colour many such crystals, are missing.", "The onsets share the error of HSE06's gap. We have no test on such salts of divalent manganese, and in our tests on ten ionic halides without moments, to which it gave 4 to 6 eV, HSE06 was 1.1 to 2.6 eV narrower than the measured band gap.", "The remaining notes are on the crystal's structure and ground state.", "In our tests on oxides of divalent Mn or Ni, the gap in r²SCAN with a U was mostly too narrow, by up to 1.8 eV.", "r²SCAN+U can choose the wrong magnetic order, or give one to a crystal that really has none."], "values": {"refractive_index_at_long_wavelengths": 1.65, "electronic_permittivity": 2.71, "refractive_index_at_589_nm": 1.66, "refractive_index_at_589_nm_by_polarisation": {"nearly perpendicular to the ab plane": 1.65, "along b": 1.66, "at 8° from a": 1.67}, "birefringence_at_long_wavelengths": 0.019, "birefringence_at_589_nm": 0.02, "abbe_number": 69, "onset_of_direct_absorption_at_1_per_μm_eV": 6.28, "onset_above_band_gap_eV": 0.83, "onset_of_direct_absorption_at_10_per_μm_eV": 7.83, "direct_absorption_at_589_nm_per_μm": 0, "efficiency_of_an_ideal_solar_cell_0.5_μm_thick_by_direct_absorption_percent": 0.0}, "structure": {"cell": {"a": 5.579, "b": 8.593, "c": 14.042, "beta": 112.97}, "sites": [["Ba", "4e", 0.0594, 0.1417, 0.2799], ["Mn", "4e", 0.4268, 0.1583, 0.6081], ["P", "4e", 0.2054, 0.693, 0.0184], ["P", "4e", 0.4138, 0.55, 0.6624], ["O", "4e", 0.0624, 0.1675, 0.4795], ["O", "4e", 0.2116, 0.6789, 0.9111], ["O", "4e", 0.2838, 0.6276, 0.5494], ["O", "4e", 0.2967, 0.0816, 0.796], ["O", "4e", 0.2898, 0.6254, 0.7312], ["O", "4e", 0.3431, 0.1211, 0.1479], ["O", "4e", 0.4132, 0.5925, 0.0985]], "relaxed_in": "r²SCAN+U (U = 1.7 eV on Mn)", "starting_structure": "a calculated one from the Materials Project"}, "ground_state": {"method": "r²SCAN+U", "program": "dft", "energy_above_hull_meV_per_atom": 0, "magnetic_order": "antiferromagnetic"}, "notes_on_the_results": {"notes": ["Every transition is moved up by 1.04 eV, which makes the least direct gap 5.48 eV, as in HSE06. The band gap in HSE06 is 5.45 eV, and without phonons nothing is absorbed between the two.", "The transition across r²SCAN+U's least direct gap is forbidden or nearly so: its Kane energy 2|p|²/m is under 0.01 eV. The first transition at that point whose mean Kane energy is 1 eV or more lies 2.75 eV higher.", "Direct absorption that is under 1 per μm, but can still matter in a thick piece, begins at the least direct gap of 5.48 eV.", "Some polarisation reaches 1 per μm at 6.27 eV, and at 6.35 eV all of them do, a spread of 0.09 eV. The first polarisation lies along b and the last at 24° from a, 90° apart. In between, the strongest absorption falls back to 1.4 per μm, at 6.34 eV."]}, "run_times": {"this_property": ["HSE06 single point with band energies (88 atoms, 4 k-points, bands at 1 k-point, spin-polarised): 87 s on 32 vCPUs (AMD EPYC).", "r²SCAN+U single point with independent-particle optics (88 atoms, 36 k-points, 343 empty bands, spin-polarised): 43 min on 32 vCPUs (AMD EPYC).", "r²SCAN+U single point with independent-particle optics (88 atoms, 36 k-points, 1 k-point for the optics, 230 empty bands, spin-polarised): 4.8 min on 16 vCPUs (AMD EPYC).", "Together these used 25 vCPU-hours."]}}